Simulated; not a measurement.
{"formula": "LaMn2PN", "space_group": "Cmcm", "property": "Bader charges", "method": {"name": "r²SCAN, with Bader's analysis of the density", "program": "our DFT code", "known_error": "In our tests on over 100 crystals, our DFT code's and VASP's mean charges of an element differed by 0.01 e in the median, and by about 0.3 e at most, in perchlorates, where our DFT code's match a calculation with all the electrons."}, "notes": ["A Bader charge is not an oxidation state: in a salt it's usually smaller, and in an alloy it also counts how the atoms share the space.", "Our own script averages the atoms' charges, and gives any maximum of the density on a bond between two like atoms of a non-metal or metalloid to those atoms.", "Electrons between the atoms, as in an electride, count as an atom's unless the density has a maximum there.", "The remaining notes are on the crystal's structure and ground state.", "r²SCAN can give a metal moments that are too large, or that the real one lacks, and can choose the wrong order.", "r²SCAN's large moments on Mn made several metals' volumes over 5% too large in our tests."], "values": {"mean_charges_e": {"La": 1.7, "Mn": 0.76, "P": -1.54, "N": -1.69}, "mean_basin_volumes_Å3": {"La": 19.3, "Mn": 12.0, "P": 21.1, "N": 13.4}}, "structure": {"cell": {"a": 3.76, "b": 11.422, "c": 7.245}, "sites": [["La", "4c", 0, 0.4588, 0.25], ["Mn", "8f", 0, 0.1654, 0.0571], ["P", "4c", 0, 0.7361, 0.25], ["N", "4a", 0, 0, 0]], "relaxed_in": "r²SCAN", "starting_structure": "a calculated one from the Alexandria database"}, "ground_state": {"method": "r²SCAN", "program": "our DFT code", "energy_above_hull_meV_per_atom": 0, "magnetic_order": "antiferromagnetic"}, "run_times": {"this_property": ["Our DFT code, r²SCAN single point with Bader charges (20 atoms, 400 k-points, spin-polarised): 51 s on 16 vCPUs (AMD EPYC)."]}}